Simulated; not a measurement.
{"formula": "Rb3TlO3", "space_group": "P2_1/c", "property": "Seebeck coefficient against doping and temperature", "of": {"carriers": "holes"}, "method": {"name": "Boltzmann equation at a constant relaxation time, on HSE06's bands with spin–orbit coupling, as our own script fitted them to its levels and r²SCAN's", "program": "Our DFT code and BoltzTraP2 26.3.1", "known_error": "In our only tests with gaps over 1 eV in r²SCAN, on three oxides and TiCoSb, whose gaps reach 2.2 eV, it fell short of all 14 measured coefficients, typically by a third. Our checks add no k-points between the lines that a note describes, so a value can occasionally be off by several times what they show, above all where many bands cross near an edge, as in a supercell."}, "notes": ["Each mass is that of one parabolic band with as many holes and the same conductivity or Seebeck coefficient.", "The values without an axis are for grains of all orientations side by side. In so low a symmetry the axes are the conductivity's principal ones, which are found anew at each doping and temperature.", "While one sign of carrier conducts, the coefficient depends on how the relaxation time changes with energy, and not on its length. The second set of values has scattering in proportion to the density of states, which in doped crystals missed measurements by more, nearly always falling short, and sometimes had the wrong sign.", "Doping only moves the Fermi level in the static crystal's bands, which is crude at 10²¹ per cm³. Phonon drag and polarons are left out, and whether the crystal can be so doped or so heated isn't calculated.", "The remaining notes are on the crystal's structure and ground state.", "The gap in r²SCAN is typically 20 to 30% too narrow, by our tests."], "caution": "Some of these results are doubtful; see the notes after them.", "values": {"net_doping_per_cm3": [1e+18, 1e+19, 1e+20, 1e+21], "seebeck_coefficient_microvolt_per_K": {"300 K": [752, 554, 355, 150], "600 K": [805, 606, 408, 209], "900 K": [851, 652, 454, 257]}, "seebeck_coefficient_with_scattering_by_density_of_states_microvolt_per_K": {"300 K": [740, 541, 342, 139], "600 K": [794, 595, 397, 198], "900 K": [841, 642, 444, 247]}, "seebeck_coefficient_by_axis_microvolt_per_K": {"best conducting": {"300 K": [748, 549, 350, 142], "600 K": [782, 584, 385, 182], "900 K": [816, 617, 419, 219]}, "second": {"300 K": [763, 564, 366, 172], "600 K": [847, 648, 450, 256], "900 K": [890, 692, 494, 297]}, "third": {"300 K": [782, 584, 386, 194], "600 K": [885, 686, 488, 295], "900 K": [null, null, null, null]}}, "conductivity_over_relaxation_time_1e18_per_ohm_m_s": {"300 K": [0.0012, 0.012, 0.11, 0.98], "600 K": [0.0006, 0.0059, 0.059, 0.53], "900 K": [0.00039, 0.0039, 0.039, 0.37]}, "conductivity_over_relaxation_time_by_axis_1e18_per_ohm_m_s": {"best conducting": {"300 K": [0.0027, 0.027, 0.27, 2.3], "600 K": [0.0012, 0.012, 0.12, 1.1], "900 K": [0.00072, 0.0072, 0.071, 0.64]}, "second": {"300 K": [0.00063, 0.0063, 0.062, 0.53], "600 K": [0.0004, 0.004, 0.04, 0.38], "900 K": [0.00033, 0.0033, 0.033, 0.32]}, "third": {"300 K": [0.00017, 0.0017, 0.017, 0.15], "600 K": [0.00014, 0.0014, 0.014, 0.14], "900 K": [null, null, null, null]}}, "fermi_level_below_the_valence_band_top_eV": {"300 K": [-0.19, -0.13, -0.07, 0.0], "600 K": [-0.42, -0.3, -0.18, -0.06], "900 K": [-0.67, -0.49, -0.31, -0.13]}, "conductivity_mass_in_electron_masses": {"300 K": [24, 24, 25, 29], "600 K": [47, 47, 48, 53], "900 K": [71, 71, 72, 77]}, "seebeck_mass_in_electron_masses": {"300 K": [7.4, 7.4, 7.3, 6.1], "600 K": [5.6, 5.6, 5.5, 5.2], "900 K": [5.3, 5.3, 5.3, 5.2]}, "highest_power_factor_over_relaxation_time_1e10_W_per_m_K2_s": {"300 K": 2.4, "600 K": 2.3, "900 K": 2.4}, "doping_at_that_power_factor_per_cm3": {"300 K": 6e+20, "600 K": 1e+21, "900 K": 1e+21}, "seebeck_coefficient_at_that_power_factor_microvolt_per_K": {"300 K": 199, "600 K": 209, "900 K": 257}, "gap_of_these_bands_eV": 2.85}, "structure": {"cell": {"a": 7.831, "b": 7.143, "c": 11.49, "beta": 93.61}, "sites": [["Rb", "4e", 0.0574, 0.1306, 0.1552], ["Rb", "4e", 0.3594, 0.1826, 0.9252], ["Rb", "4e", 0.3685, 0.7009, 0.8095], ["Tl", "4e", 0.1658, 0.5937, 0.0698], ["O", "4e", 0.1083, 0.0374, 0.3947], ["O", "4e", 0.2591, 0.6336, 0.5373], ["O", "4e", 0.3089, 0.0682, 0.6956]], "relaxed_in": "r²SCAN", "starting_structure": "a calculated one from the Materials Project"}, "ground_state": {"method": "r²SCAN", "program": "our DFT code", "energy_above_hull_meV_per_atom": 0, "magnetic_order": "none"}, "notes_on_the_results": {"notes": ["The holes are so heavy that they may hop rather than move in bands, which the calculation assumes.", "The bands are r²SCAN's, corrected by a fit to HSE06's own levels at 35 k-points. Near the edges the fit misses a point that is left out of it by about 7 meV, on average.", "The bands have a gap of 2.85 eV, against a gap of 1.95 eV in r²SCAN with spin–orbit coupling.", "Within 0.3 eV of their top, the valence bands have maxima at the zone-boundary point k = (0.5, 0, −0.5) (one valley, shared by 2 bands), at the zone-boundary point k = (0.5, 0.5, 0) (one valley, shared by 2 bands, 0.11 eV lower), at the zone-boundary point k = (0.5, 0.5, −0.5) (one valley, 0.15 eV lower), at the zone-boundary point k = (0.5, 0.5, −0.5) (one valley, 0.18 eV lower) and further off at other points. Here k is in the reciprocal axes of the conventional cell. Valleys with a barrier of under 15 meV between them count as one. Where two bands cross, the interpolation can make the crossing look like a valley.", "The sums count the calculated bands' states within 1.2 eV of the band edges, with BoltzTraP2's limit on the Fermi function's argument (fd._FD_XMAX) set to 60. For the second set, our script finds the mean squared velocity at each energy in bins of 0.005 meV, on up to eight randomly shifted k-meshes.", "BoltzTraP2 interpolated the bands from 277 k-points that symmetry leaves distinct, and misses further points near the edges by about 1 meV. The crystal's lattice planes lie up to 11.5 Å apart, so each k-point near a band edge was put on a line of 12 across the zone, at right angles to those planes. As a check, the sums were repeated with lines of half as many, and with a Fourier series that is smoother from one line to the next, each time with other random shifts. That changes the given tables of Seebeck coefficients and conductivities by 5% or less, with a coefficient's size taken as at least 86 μV/K and at most 500. Any that it changes by over 5%, or doesn't give, is null, as is an axis's coefficient wherever its conductivity is. So is any mass or power factor that rests on one, or itself changes by over 10%, or whose best doping isn't settled.", "The highest power factor is sought among the dopings of 10¹⁷ to 10²¹ per cm³ that give the coefficient the carriers' own sign, and leave the Fermi level within 0.5 eV of the gap. At 600 and 900 K it is still rising at one of those limits.", "The remaining notes are on the crystal's structure and ground state.", "An estimate puts this formula's other structure higher. It rests on a stored DFT result in ABINIT's r²SCAN, shifted by a fit to the scale of our DFT code's r²SCAN. Only the shift depends on a structure that a learned potential relaxed."]}, "run_times": {"this_property": ["Our DFT code, r²SCAN+SOC single point with band energies, 6 runs (28 atoms, 18 k-points): from 13 s (bands at 4 k-points) to 3.2 min (bands at 67 k-points) on 16 vCPUs, summing to 7.0 min.", "Gaussian-process model of a hybrid's correction to the bands, 3 runs: 1 to 3 s each on 4 vCPUs (Intel Xeon), summing to 5 s.", "Our DFT code, HSE06+SOC single point with band energies, 5 runs (28 atoms, 8 k-points, bands at 6 k-points, light settings): 2.3 to 5.8 min each on 32 vCPUs (Intel Xeon), summing to 18 min.", "Our DFT code, r²SCAN+SOC single point with band energies, 3 runs (28 atoms, 18 k-points): from 94 s (bands at 62 k-points) to 5.7 min (bands at 63 k-points) on 16 vCPUs (Intel Xeon), summing to 12 min.", "BoltzTraP2, band interpolation and Boltzmann transport, 3 runs (28 atoms, 28 bands): from 18 s (277 irreducible k-points) to 20 s (184 irreducible k-points) on 4 vCPUs (AMD EPYC), summing to 58 s.", "BoltzTraP2, band interpolation and search for valleys (28 atoms, 28 bands, 95 irreducible k-points): 4 s on 4 vCPUs (AMD EPYC).", "Together these used 15 vCPU-hours."]}}